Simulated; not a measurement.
{"formula": "NbVFe2Sb2", "space_group": "Pm", "property": "magnetic ground state among collinear orders", "method": {"name": "r²SCAN", "program": "dft", "known_error": "On metals of V to Ni other than oxides and halides in our tests, it told rightly whether a magnet has a net moment or is an antiferromagnet in 82 of 96, made strong magnets' net moments 14% too large on average, and gave moments to 13 of 22 that have no magnetic order. Its competing phases and elements may have used any of our builds. Put on one zero, their energies agreed within 0.13 meV per atom in nine of ten, but about one magnetic run in fifty ended in another state."}, "notes": ["The moments are spins alone, and a site's is that within a sphere whose radius is about 0.4 of its atom's shortest bond.", "A label such as Nb1 counts that element's sites, in the structure's order.", "The values with spin–orbit coupling rest on a further run, with no atom moved and the spins started along c. All the others leave it out.", "r²SCAN puts the magnetic metals Cr, Fe and Co too low in energy beside many of their compounds, so one that has been made can seem unstable, most of all where that element is among its competing phases.", "r²SCAN can give a metal moments that are too large, or that the real one lacks, and can choose the wrong order."], "caution": "Some of these results are doubtful; see the notes after them.", "structure": {"cell": {"a": 8.298, "b": 4.152, "c": 12.445, "beta": 109.44}, "sites": [["Nb", "1a", 0, 0, 0], ["Nb", "1a", 0.2499, 0, 0.4994], ["Nb", "1a", 0.5014, 0, 0.0008], ["Nb", "1b", 0.1251, 0.5, 0.749], ["V", "1a", 0.7513, 0, 0.501], ["V", "1b", 0.3755, 0.5, 0.2513], ["V", "1b", 0.6275, 0.5, 0.7514], ["V", "1b", 0.8759, 0.5, 0.2503], ["Fe", "1a", 0.0593, 0, 0.6229], ["Fe", "1a", 0.3148, 0, 0.1278], ["Fe", "1a", 0.5667, 0, 0.6257], ["Fe", "1a", 0.8141, 0, 0.1284], ["Fe", "1b", 0.1878, 0.5, 0.3728], ["Fe", "1b", 0.4409, 0.5, 0.874], ["Fe", "1b", 0.687, 0.5, 0.3753], ["Fe", "1b", 0.9341, 0.5, 0.8739], ["Sb", "1a", 0.1257, 0, 0.2501], ["Sb", "1a", 0.3794, 0, 0.7493], ["Sb", "1a", 0.6263, 0, 0.2529], ["Sb", "1a", 0.8719, 0, 0.7485], ["Sb", "1b", 0.2517, 0.5, 0.0021], ["Sb", "1b", 0.5039, 0.5, 0.5009], ["Sb", "1b", 0.7511, 0.5, 0.0017], ["Sb", "1b", 0.9958, 0.5, 0.4972]], "relaxed_in": "r²SCAN", "starting_structure": "a calculated one from the Open Quantum Materials Database"}, "values": {"magnetic_order": "ferrimagnetic", "kind_of_order_is_decided_in_this_method": false, "net_moment_μB_per_formula_unit": 0.0, "site_moments_μB": {"Nb1": 0.16, "Nb2": 0.23, "Nb3": 0.16, "Nb4": 0.11, "V1": 1.11, "V2": 1.15, "V3": 0.9, "V4": 1.15, "Fe1": -0.33, "Fe2": -0.82, "Fe3": -1.12, "Fe4": -0.86, "Fe5": -0.88, "Fe6": -0.22, "Fe7": -1.49, "Fe8": -0.31}, "with_spin_orbit": {"sizes_of_spin_moments_μB": {"Nb": {"from": 0.11, "to": 0.23}, "V": {"from": 0.9, "to": 1.15}, "Fe": {"from": 0.22, "to": 1.49}}}, "without_it_on_the_same_k_points": {"sizes_of_spin_moments_μB": {"Nb": {"from": 0.11, "to": 0.23}, "V": {"from": 0.91, "to": 1.15}, "Fe": {"from": 0.22, "to": 1.49}}}, "list_of_orders": [{"order": "spins opposed in all of the Fe8–V3 pairs at 2.49 Å, all of the Fe5–V2 pairs at 2.51 Å, all of the Fe3–V1 pairs at 2.52 Å, all of the Fe7–V2 pairs at 2.53 Å and all of the Fe4–Fe6 pairs at 4.17 Å", "energy_meV_per_magnetic_atom": -0.6}, {"order": "the ground state's order (spins opposed in all of the Fe8–V3 pairs at 2.49 Å, all of the Fe5–V2 pairs at 2.51 Å, all of the Fe3–V1 pairs at 2.52 Å, all of the Fe7–V2 pairs at 2.53 Å and none of the Fe4–Fe6 pairs at 4.17 Å)", "energy_meV_per_magnetic_atom": 0}, {"order": "spins opposed in all of the Fe8–V3 pairs at 2.49 Å, all of the Fe3–V1 pairs at 2.52 Å, all of the Fe7–V2 pairs at 2.53 Å and all of the Fe4–Fe6 pairs at 4.17 Å (0.4 to 1.5 μB on only 7/8 of the Fe)", "energy_meV_per_magnetic_atom": 2.6}]}, "ground_state": {"method": "r²SCAN", "program": "dft", "energy_above_hull_meV_per_atom": 53}, "notes_on_the_results": {"notes": ["Another order lies about as low in the rougher runs, and the net moment is small, so the kind of order isn't decided.", "By their coarse meshes of k-points, the list's energies can be several meV off.", "Spins are opposed in all of the Fe5–V2 pairs at 2.51 Å and in all of the Fe3–V1 pairs at 2.52 Å.", "No state is clearly lower than this one, of those found from 58 collinear starts. The list's distances and energies, per magnetic atom, are from rougher runs with fewer k-points, on the structure relaxed from parallel spins. With the two compared states relaxed and with the full k-points, the lowest of them lies 0.7 meV per magnetic atom below this state, which is too little to count. Some spins of a parallel start turned over by themselves, so there is no relaxed parallel state to compare with. The list leaves out further states, from +3.0 up. The atoms that count as magnetic here are all of the V and 5/8 of the Fe.", "It is a half-metal, with its gap in the spin of the negative moments.", "The ground state's bands, in r²SCAN, touch or overlap only slightly, and that functional can close a real gap."]}}